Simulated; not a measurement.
{"title": "Selective deposition: Ru(tmm)(CO)₃ [tricarbonyl(trimethylenemethane)ruthenium] on a layer of the inhibitor PhCOOH [benzoic acid] on amorphous SiO₂ with 4.1 OH per nm²", "layer": {"each_molecule_binds_by": "PhCOOH + OH* → C₇H₅O₂* + H₂O", "molecules_in_the_full_cell": 5, "molecules_per_nm2": 3.4, "note": "The layer is taken as given here, whether or not it would form and last at a process's temperature."}, "notation": "A star marks what is bound to the surface, and an inhibitor's group is written as its formula in square brackets.", "series": [{"series": "Selective deposition: Ru(tmm)(CO)₃ [tricarbonyl(trimethylenemethane)ruthenium] on a layer of PhCOOH [benzoic acid] on each surface", "what_changes": "the surface"}, {"series": "Selective deposition: each precursor on a layer of PhCOOH [benzoic acid] on amorphous SiO₂ with 4.1 OH per nm²", "what_changes": "the precursor"}, {"series": "Selective deposition: Ru(tmm)(CO)₃ [tricarbonyl(trimethylenemethane)ruthenium] on a layer of each inhibitor on amorphous SiO₂ with 4.1 OH per nm²", "what_changes": "the inhibitor"}], "method": {"slab": "The slab was cut from a glass that the learned potential PET-MAD-S 1.6 quenched from the melt, and that r²SCAN+rVV10 relaxed to zero stress. Its lower part is held, and the cut bonds there are capped with H or OH. That potential chose which silanols to condense, and annealed the top, and r²SCAN+rVV10 then chose among several forms. Learned potentials proposed the layer's packing. For this record DFT relaxed all but the 34 held atoms of the slab's 161 (Si₂₉C₃₅H₃₂O₆₅), in a periodic cell of 12.05 by 12.04 Å at 91° (1.45 nm²) that is 32.5 Å high. Those atoms and that height are the full layer's.", "dft": "Plane-wave PAW DFT, with a cutoff of 540 eV (around which the plane waves fade out), the Γ point alone, Gaussian smearing of 0.01 eV and a dipole correction. Each gas is one molecule in a box, at the same cutoff. Structures were converged on r²SCAN+rVV10's own forces, to 0.05 eV/Å, or at worst 0.1, unless a doubt says otherwise, by our optimiser, in which a learned potential only chooses the next point. Each energy is then a single point with a search for lower electronic states, magnetic ones included. The values in HSE06-D3(BJ), optB88-vdW, rev-vdW-DF2 and ωB97M-V are such single points on r²SCAN+rVV10's structures, and not those methods' own minima or saddles.", "search": "The structures were proposed by the potential PET-MAD (PET-MAD-S 1.6, learned from r²SCAN without spin), with D3(BJ) added. For binding, the whole precursor was dropped on the layer from up to 32 starts, and the lowest were briefly annealed with the layer. A reaction's own start counts as bound too, unless the potential's way in to it has a hump that would hinder it. A lower start behind such a hump is noted, or listed as a reaction if it binds by over 1.8 eV. Each search's energies count from the lowest, in DFT, of a few forms of the layer alone, among them any lower one that it had itself made. These reactions were searched, unless a note says otherwise: the sort that is fastest on the clean face and up to two others, at the roomiest places that the layer leaves, and the likeliest of a few sorts of attack on the inhibitor. For each, the precursor was lowered into the layer from up to 32 starts, held with its bonds half made, and annealed. The lowest structures were climbed to saddles, or scanned along those bonds. Where the top was low, the precursor was also drawn back out by stages, to look for a higher point on its way in. DFT then converged the best path's top and its products, but didn't follow the path between them. A saddle has a negative curvature in DFT along the reacting bonds, and may have soft unstable motions besides. Where none was reached, the top is a structure that springs held, without the springs' energy, which can lie above or below the true saddle. Where the way in has a top too, the values are for the one whose free energy at 500 K is estimated to be higher, and each rate takes whichever is higher by its own method and temperature. A second learned potential also annealed some of the best structures, and its structure is used where DFT found that clearly lower. A lower pose or path, or another reaction altogether, may exist.", "states": "All of these are r²SCAN+rVV10's, unless a key names another method. An atom's number is its place in the cell, and a bonded neighbour is any atom within about 1.3 times the sum of the covalent radii, which at a saddle can be a mere contact. Energies count from the surface before the step, with any arriving gas far away. A slab's gap and edges are those of the whole thin slab at its k-points, surface states and underside included, so they aren't the material's own. The dipole is the whole cell's, and is positive where its positive end is on top. The room above a site is the mean distance to the inhibitors' nearest heavy atom from points 1.5, 3 and 4.5 Å above it, each counted up to 6 Å. Positions are those of the precursor and the atoms that hold it, with the vacuum along +z.", "rates": "Rates are by transition-state theory, from each named method's energies on r²SCAN+rVV10's structures, with a value for each temperature. The spread is the range of the methods' logarithms. rev-vdW-DF2 and optB88-vdW are close kin, so their agreement shows little. Gases are ideal, with their translation, rigid rotation, symmetry number and spin. Calculated vibrations are r²SCAN+rVV10's harmonic ones, of the whole molecule and of the surface's light atoms that it engages. A small imaginary one counts as real, and any under 50 cm⁻¹ is raised to that. Estimated vibrations come from a rule of ours, which turns a gas's rigid motions into soft vibrations and is fitted to calculated ones, so their prefactors are only typical ones. On 919 calculated states, most of them outside that fit, it misses the free energy's thermal part by 12% on average (about 13-fold in a rate at 280 °C), and by far more with bulky ligands, so it's shifted to match a like calculated state where there is one. For a bulky precursor that is bonded or reacting on an insulator's layer, that shift instead comes from fits of ours to how tightly its structure is held, made on about 4,000 calculated states. With each face left out in turn, they miss those states' thermal part by 5% on average (about threefold in a rate at 250 °C). They're less sure in the most crowded states, and at a top that is no saddle. Every site is taken to cover 0.2 nm², to match the calculated one, to ignore its neighbours and to trap each molecule that strikes it while it's empty. Desorption follows from that by detailed balance. “At once” marks a constant over kT/h, about 10¹³ s⁻¹, where this theory fails and no spread is given. A reaction's rate is how fast an unreacted site is converted for good, if that were its only reaction. A product can fall back until its by-product leaves, or until a further step uses it up, which is assumed to take a second. Only the time that a site spends unreacted is counted, so a rate can exceed that step's. The rate includes the wait for a molecule, so it can't exceed the collisions, and methods that all reach that limit may still differ on the barrier. Tunnelling, other conformers and a weakly bound molecule's free gliding are left out, so the spread isn't the whole error. These are single steps on an ideal face, and not rates of growth."}, "known_errors": ["This method's transition states missed our check against measurements: r²SCAN+rVV10 put 18 of 19, mostly of small molecules on silicon and metals, lower against the gas than experiments do, and was off by 0.38 eV on average (76% of their mean size, or 3.7 decades in a rate at 250 °C), and rev-vdW-DF2 by 0.30 eV (59%). A second check judged r²SCAN+rVV10's mean errors by pass marks that we fixed beforehand. Its measurements are mostly of small molecules, and its desorptions mostly of weakly bound ones, near 200 K. The 55 free-energy barriers to desorption from metals were 22% off, mostly too high, which passes, but is no better than guessing one value for all (rev-vdW-DF2 was 30% off, mostly too low, and misses). Without Au and Ag r²SCAN+rVV10's error is 32%, which would miss. The 31 on bare oxides and graphite were 18% off, which passes (rev-vdW-DF2 was 29% off, and misses). The 20 prefactors of desorption were 1.5 decades off, mostly too high, which only just passes, but is no better than guessing one value for all. The 16 free-energy barriers to a first reaction on metals were 26% off, mostly too low, which misses (rev-vdW-DF2 was 26% off, mostly too low, and misses). The 14 free-energy barriers to a layer's decomposition on metals were 51% off, mostly too high, which misses, and is no better than guessing one value for all (rev-vdW-DF2 was 50% off, and misses). The worst was four times too high, in a perfect layer that left its fragments no free site, and 3 more layers gave no value. The 10 chances that a precursor reacts at a collision were 4.2 decades off, too high in 8, which misses, and is no better than guessing one value for all (rev-vdW-DF2 was 4.0 decades off, too high in 8, and misses). About half of those references are our estimates from the dose that saturates a face, whereas the calculation is for its best site. The 12 chances that H₂ or CH₄ reacts at a collision with a metal were 1.6 decades off, too high in 12, which passes (rev-vdW-DF2 was 1.0 decades off, too high in 10, and passes). The 43 full layers' densities were 27% off, which misses. On metals the outcome was right for 42 of 43 molecules that react on heating, and 18 of 27 that leave whole, which misses. Another 5 of its slowest cases hadn't ended. No rate was checked for a precursor of Mo, Ru or Hf, on a native oxide, or for any precursor on a layer.", "The layer is one packing in a small periodic cell, on an ideal slab, and a missing molecule repeats in every cell. A real layer has a range of gaps, and boundaries and dirt, and can spread aside to make room. A co-reactant can also change it, as by hydrolysing a silane's remaining ligands. So these numbers don't say whether a real film grows. No barrier in a layer has been checked against a measurement.", "Forty cases on layers were searched again, from another seed and with twice the effort. In r²SCAN+rVV10, 76 bound states moved by 0.06 eV on average (5% of the binding), and three were lower by 0.2 to 0.9 eV. 126 reactions' tops moved by 0.15 eV (13% of their mean distance from the gas's level): 12 were lower by 0.2 to 1.3 eV, and 14 higher by 0.2 to 1.0. So the fastest rate at 250 °C moved over a hundredfold on 17 of 75 faces. Both searches share their potentials and their rules for sites, and can miss the same path.", "Outside the rates, energies are electronic ones, extrapolated to no smearing, with no zero-point, thermal or entropy terms and no spin–orbit coupling. They hold for this slab and coverage, and the slab's size wasn't varied for this case.", "These are calculated steps on ideal slabs, and no forecast of whether or where a film grows, even where the methods agree. A rule that we built on such steps called 22 of 50 published cases of selective deposition rightly (44%), where always saying “no selectivity” gets 25.", "The SiO₂ slab isn't in its lowest form. The values here count from the slab as it was prepared, unless they say otherwise."], "doubts": ["This is one patch of 1.5 nm² of one glass, whose sites differ from each other and from other patches'. It has strained small rings, and hollows about 5 Å deep."], "on_the_full_layer": {"doubts": ["Some of these results are doubtful; see the notes after them."], "the_layer_alone": {"room_above_the_roomiest_site_Å": 2.9, "gap_eV": {"r²SCAN+rVV10": 3.79, "HSE06-D3(BJ)": 4.56}, "band_edges_from_the_vacuum_eV": {"r²SCAN+rVV10": {"highest_filled": -5.95, "lowest_empty": -2.15}, "HSE06-D3(BJ)": {"highest_filled": -6.33, "lowest_empty": -1.77}}, "dipole_e_Å": 0.47}, "binding": {"value": {"quantity": "adsorption energy of the whole precursor, which is negative where it binds", "eV": {"r²SCAN+rVV10": -0.6, "HSE06-D3(BJ)": -0.56, "optB88-vdW": -0.79, "rev-vdW-DF2": -0.5, "ωB97M-V": -0.7}, "agreement": "The slab's 5 methods with dispersion agree on the sign, and span 0.29 eV, or 48% of r²SCAN+rVV10's value."}, "held_by": "no bond or hydrogen bond, going by distances", "shortest_distances_Å": {"its C to an inhibitor's H": 2.68}, "height_of_its_Ru_above_the_undisturbed_layer's_highest_heavy_atom_Å": 1.7, "bader_charge_of_the_bound_molecule_e": -0.01}, "reactions": [{"sort": "addition of the face's O–H to its tmm ligand and its Ru", "equation": "O–H* + Ru(tmm)(CO)₃ → O–Ru(CO)₃(tmm·H)*"}, {"sort": "loss of its CO to the gas", "equation": "Ru(tmm)(CO)₃ → Ru(tmm)(CO)₂* + CO", "outcome": "Its products didn't keep their bonds as DFT relaxed them."}, {"sort": "an attack at a lone pair of the inhibitor's O", "equation": "[C₇H₅O₂]* + Ru(tmm)(CO)₃ → [C₇H₅O₂]Ru(tmm)(CO)₂* + CO", "outcome": "DFT converged a saddle, which in the learned potential leads from the whole precursor to the products. On the way in between the inhibitors, the potential found no hump that lay above both its own top of the reaction and a level 1.1 eV under the gas.", "values": [{"quantity": "energy of the saddle, from the layer and the gas apart", "eV": {"r²SCAN+rVV10": 1.39, "HSE06-D3(BJ)": 1.41, "optB88-vdW": 1.1, "rev-vdW-DF2": 1.51, "ωB97M-V": 1.18}, "agreement": "The slab's 5 methods with dispersion agree on the sign, and span 0.41 eV, or 29% of r²SCAN+rVV10's value."}, {"quantity": "barrier, from the bound precursor to the saddle", "eV": {"r²SCAN+rVV10": 1.99, "HSE06-D3(BJ)": 1.98, "optB88-vdW": 1.89, "rev-vdW-DF2": 2.01, "ωB97M-V": 1.88}, "agreement": "The slab's 5 methods with dispersion span 0.13 eV, or 7% of r²SCAN+rVV10's value."}, {"quantity": "reaction energy with all the products on the surface, from the layer and the gas apart", "eV": {"r²SCAN+rVV10": 1.0, "HSE06-D3(BJ)": 0.94, "optB88-vdW": 0.68, "rev-vdW-DF2": 1.09, "ωB97M-V": 0.66}, "agreement": "The slab's 5 methods with dispersion agree on the sign, and span 0.43 eV, or 43% of r²SCAN+rVV10's value."}, {"quantity": "reaction energy with its last product in the gas, from the layer and the gas apart", "eV": {"r²SCAN+rVV10": 1.15, "HSE06-D3(BJ)": 1.09, "optB88-vdW": 0.9, "rev-vdW-DF2": 1.22, "ωB97M-V": 0.85}, "agreement": "The slab's 5 methods with dispersion agree on the sign, and span 0.37 eV, or 32% of r²SCAN+rVV10's value."}], "states": [{"state": "the reaction's top", "energy_eV": 1.39, "lengths_Å": {"Ru162–O94": 2.69, "Ru162–C173": 2.9}, "height_of_its_Ru_above_the_undisturbed_layer's_highest_heavy_atom_Å": -0.5, "bonded_neighbours_Å": {"O94": "C93 1.21", "Ru162": "C177 1.87, C175 1.88, C164 2.07, C166 2.13, C165 2.25, C163 2.28", "C173": "O174 1.13"}, "bader_charges_e": {"O94": -1.22, "Ru162": 0.89, "C173": 1.17}, "gap_eV": {"r²SCAN+rVV10": 2.66, "HSE06-D3(BJ)": 3.48}, "dipole_e_Å": 0.2}, {"state": "the products on the surface", "energy_eV": 1.0, "lengths_Å": {"Ru162–O94": 2.27, "Ru162–C173": 5.58}, "height_of_its_Ru_above_the_undisturbed_layer's_highest_heavy_atom_Å": -0.7, "bonded_neighbours_Å": {"O94": "C93 1.22, Ru162 2.27", "Ru162": "C175 1.88, C177 1.88, C164 2.07, C166 2.15, C163 2.25, C165 2.27, O94 2.27", "C173": "O174 1.13"}, "bader_charges_e": {"O94": -1.21, "Ru162": 0.93, "C173": 1.21}, "gap_eV": {"r²SCAN+rVV10": 2.66, "HSE06-D3(BJ)": 3.54}, "dipole_e_Å": -0.02}, {"state": "the surface without what leaves", "energy_eV": 1.15, "lengths_Å": {"Ru162–O94": 2.27}, "height_of_its_Ru_above_the_undisturbed_layer's_highest_heavy_atom_Å": -0.7, "bonded_neighbours_Å": {"O94": "C93 1.22, Ru162 2.27", "Ru162": "C175 1.87, C177 1.88, C164 2.07, C166 2.15, C163 2.25, C165 2.26, O94 2.27"}, "bader_charges_e": {"O94": -1.21, "Ru162": 0.93}, "gap_eV": {"r²SCAN+rVV10": 2.7, "HSE06-D3(BJ)": 3.58}, "dipole_e_Å": 0.04}], "positions_Å": {"the reaction's top": "C93 12.02 0.34 16.58; O94 11.86 -0.52 17.42; Ru162 12.25 -0.03 20.04; C163 13.34 -2.01 19.68; C164 12.61 -1.89 20.89; C165 11.19 -1.86 20.81; C166 13.14 -0.87 21.78; H167 14.41 -1.91 19.69; H168 12.90 -2.54 18.84; H169 10.61 -1.69 21.71; H170 10.69 -2.41 20.02; H171 12.60 -0.66 22.70; H172 14.22 -0.75 21.83; C173 9.53 0.20 19.09; O174 8.56 0.20 19.69; C175 13.70 1.11 19.69; O176 14.67 1.74 19.68; C177 11.30 1.28 20.98; O178 10.81 2.03 21.70"}}], "rates": {"celsius": [150, 250, 350], "gas_pressure_Pa": 10, "log10_collisions_with_a_site_per_second": [4.2, 4.2, 4.1], "the_whole_molecule": {"vibrations": "estimated", "entropy_of_adsorption_J_per_mol_K_at_250_C_and_1_bar": -184, "desorption": {"log10_prefactor_per_second_at_250_C": 17.6, "arrhenius_activation_energy_eV_at_250_C": {"r²SCAN+rVV10": 0.49, "optB88-vdW": 0.68, "ωB97M-V": 0.59}, "log10_rate_constant_per_second": {"r²SCAN+rVV10": [11.7, 12.8, "at once"], "rev-vdW-DF2": ["at once", "at once", "at once"], "optB88-vdW": [9.5, 11.0, 12.1], "HSE06-D3(BJ)": [12.2, "at once", "at once"], "ωB97M-V": [10.5, 11.9, 12.8]}}, "log10_share_of_sites_taken_if_it_did_not_react": {"r²SCAN+rVV10": [-7.5, -8.7, -9.4], "rev-vdW-DF2": [-8.8, -9.7, -10.3], "optB88-vdW": [-5.3, -6.9, -7.9], "HSE06-D3(BJ)": [-7.9, -9.0, -9.8], "ωB97M-V": [-6.3, -7.7, -8.6], "spread": [3.5, 2.8, 2.4]}}, "reactions": [{"equation": "O–H* + Ru(tmm)(CO)₃ → O–Ru(CO)₃(tmm·H)*"}, {"equation": "[C₇H₅O₂]* + Ru(tmm)(CO)₃ → [C₇H₅O₂]Ru(tmm)(CO)₂* + CO, where the inhibitor's group is in square brackets", "vibrations": "estimated", "over_its_transition_state_from_the_bound_molecule": {"log10_prefactor_per_second_at_250_C": 13.3, "arrhenius_activation_energy_eV_at_250_C": {"r²SCAN+rVV10": 1.96, "rev-vdW-DF2": 1.98, "optB88-vdW": 1.86, "HSE06-D3(BJ)": 1.95, "ωB97M-V": 1.85}, "log10_rate_constant_per_second": {"r²SCAN+rVV10": [-10.0, -5.6, -2.5], "rev-vdW-DF2": [-10.2, -5.7, -2.7], "optB88-vdW": [-8.9, -4.6, -1.7], "HSE06-D3(BJ)": [-9.9, -5.4, -2.4], "ωB97M-V": [-8.7, -4.5, -1.6], "spread": [1.5, 1.2, 1.1]}}, "log10_reverse_rate_constant_per_second": {"r²SCAN+rVV10": [7.9, 8.8, 9.4], "rev-vdW-DF2": [7.5, 8.4, 9.1], "optB88-vdW": [7.5, 8.4, 9.0], "HSE06-D3(BJ)": [7.0, 8.0, 8.7], "ωB97M-V": [6.5, 7.6, 8.4], "spread": [1.4, 1.2, 1.0]}, "desorption_of_its_by_product": "at once", "log10_chance_that_a_colliding_molecule_reacts_before_it_leaves": {"r²SCAN+rVV10": [-21.7, -18.4, -16.1], "rev-vdW-DF2": [-23.2, -19.6, -17.1], "optB88-vdW": [-18.3, -15.7, -13.8], "HSE06-D3(BJ)": [-22.0, -18.6, -16.3], "ωB97M-V": [-19.2, -16.4, -14.4], "spread": [4.9, 3.9, 3.3]}, "log10_rate_per_site_per_second_if_it_were_the_only_reaction": {"r²SCAN+rVV10": [-17.5, -14.2, -12.0], "rev-vdW-DF2": [-19.0, -15.4, -13.0], "optB88-vdW": [-14.1, -11.5, -9.7], "HSE06-D3(BJ)": [-17.8, -14.5, -12.2], "ωB97M-V": [-15.0, -12.2, -10.3], "spread": [4.9, 3.9, 3.3]}}]}, "notes_on_the_results": {"doubts": ["D3's coefficients for Ru switch near these structures, by a step of about 0.11 eV for each such atom, so HSE06-D3(BJ)'s values are less sure."]}}, "on_the_layer_with_one_molecule_missing": {"the_layer_alone": {"room_above_the_roomiest_site_Å": 3.8, "gap_eV": {"r²SCAN+rVV10": 3.79, "HSE06-D3(BJ)": 4.55}, "band_edges_from_the_vacuum_eV": {"r²SCAN+rVV10": {"highest_filled": -6.1, "lowest_empty": -2.32}, "HSE06-D3(BJ)": {"highest_filled": -6.5, "lowest_empty": -1.95}}, "dipole_e_Å": 0.31}, "binding": {"value": {"quantity": "adsorption energy of the whole precursor, which is negative where it binds", "eV": {"r²SCAN+rVV10": -0.82, "HSE06-D3(BJ)": -0.87, "optB88-vdW": -1.08, "rev-vdW-DF2": -0.76, "ωB97M-V": -0.89}, "agreement": "The slab's 5 methods with dispersion agree on the sign, and span 0.32 eV, or 39% of r²SCAN+rVV10's value."}, "held_by": "no bond or hydrogen bond, going by distances", "shortest_distances_Å": {"its H to an inhibitor's O": 2.39}, "height_of_its_Ru_above_the_undisturbed_layer's_highest_heavy_atom_Å": -0.8, "bader_charge_of_the_bound_molecule_e": -0.01}, "reactions": [{"sort": "addition of the face's O–H to its tmm ligand and its Ru", "equation": "O–H* + Ru(tmm)(CO)₃ → O–Ru(CO)₃(tmm·H)*"}, {"sort": "loss of its CO to the gas", "equation": "Ru(tmm)(CO)₃ → Ru(tmm)(CO)₂* + CO", "outcome": "Its products didn't keep their bonds as DFT relaxed them."}, {"sort": "an attack at a lone pair of the inhibitor's O", "equation": "[C₇H₅O₂]* + Ru(tmm)(CO)₃ → [C₇H₅O₂]Ru(tmm)(CO)₂* + CO", "outcome": "DFT converged a saddle. On the way in between the inhibitors, the potential found no hump that lay above both its own top of the reaction and a level 1.1 eV under the gas.", "doubts": ["Some of these results are doubtful; see the notes after them."], "values": [{"quantity": "energy of the saddle, from the layer and the gas apart", "eV": {"r²SCAN+rVV10": 0.99, "HSE06-D3(BJ)": 0.98, "optB88-vdW": 0.64, "rev-vdW-DF2": 1.04, "ωB97M-V": 0.83}, "agreement": "The slab's 5 methods with dispersion agree on the sign, and span 0.40 eV, or 40% of r²SCAN+rVV10's value."}, {"quantity": "barrier, from the bound precursor to the saddle", "eV": {"r²SCAN+rVV10": 1.81, "HSE06-D3(BJ)": 1.85, "optB88-vdW": 1.72, "rev-vdW-DF2": 1.8, "ωB97M-V": 1.72}, "agreement": "The slab's 5 methods with dispersion span 0.13 eV, or 7% of r²SCAN+rVV10's value."}, {"quantity": "reaction energy with all the products on the surface, from the layer and the gas apart", "eV": {"r²SCAN+rVV10": 0.58, "HSE06-D3(BJ)": 0.48, "optB88-vdW": 0.22, "rev-vdW-DF2": 0.6, "ωB97M-V": 0.33}, "agreement": "The slab's 5 methods with dispersion agree on the sign, and span 0.38 eV, or 66% of r²SCAN+rVV10's value."}, {"quantity": "reaction energy with its last product in the gas, from the layer and the gas apart", "eV": {"r²SCAN+rVV10": 0.7, "HSE06-D3(BJ)": 0.63, "optB88-vdW": 0.4, "rev-vdW-DF2": 0.72, "ωB97M-V": 0.46}, "agreement": "The slab's 5 methods with dispersion agree on the sign, and span 0.32 eV, or 46% of r²SCAN+rVV10's value."}], "states": [{"state": "the reaction's top", "energy_eV": 0.99, "lengths_Å": {"Ru150–O96": 2.62, "Ru150–C161": 2.78}, "height_of_its_Ru_above_the_undisturbed_layer's_highest_heavy_atom_Å": -1.1, "bonded_neighbours_Å": {"O96": "C95 1.21", "Ru150": "C163 1.88, C165 1.88, C152 2.07, C154 2.13, C153 2.27, C151 2.28", "C161": "O162 1.13"}, "bader_charges_e": {"O96": -1.23, "Ru150": 0.9, "C161": 1.16}, "gap_eV": {"r²SCAN+rVV10": 2.68, "HSE06-D3(BJ)": 3.52}, "dipole_e_Å": -0.06}, {"state": "the products on the surface", "energy_eV": 0.58, "lengths_Å": {"Ru150–O96": 2.2, "Ru150–C161": 5.56}, "height_of_its_Ru_above_the_undisturbed_layer's_highest_heavy_atom_Å": -1.7, "bonded_neighbours_Å": {"O96": "C95 1.22, Ru150 2.20", "Ru150": "C163 1.87, C165 1.89, C152 2.07, C154 2.15, C151 2.24, C153 2.27, O96 2.20", "C161": "O162 1.13"}, "bader_charges_e": {"O96": -1.24, "Ru150": 0.94, "C161": 1.21}, "gap_eV": {"r²SCAN+rVV10": 2.69, "HSE06-D3(BJ)": 3.57}, "dipole_e_Å": -0.15}, {"state": "the surface without what leaves", "energy_eV": 0.7, "lengths_Å": {"Ru150–O96": 2.2}, "height_of_its_Ru_above_the_undisturbed_layer's_highest_heavy_atom_Å": -1.7, "bonded_neighbours_Å": {"O96": "C95 1.22, Ru150 2.20", "Ru150": "C163 1.87, C165 1.89, C152 2.07, C154 2.16, C151 2.24, C153 2.27, O96 2.20"}, "bader_charges_e": {"O96": -1.24, "Ru150": 0.94}, "gap_eV": {"r²SCAN+rVV10": 2.66, "HSE06-D3(BJ)": 3.55}, "dipole_e_Å": -0.15}], "positions_Å": {"the reaction's top": "C95 11.94 0.15 16.57; O96 11.29 -0.72 17.10; Ru150 10.00 -1.22 19.34; C151 7.88 -1.70 18.64; C152 8.08 -0.45 19.29; C153 8.79 0.55 18.59; C154 8.48 -0.58 20.68; H155 7.43 -2.52 19.19; H156 7.79 -1.73 17.56; H157 9.04 1.48 19.09; H158 8.76 0.57 17.51; H159 8.72 0.32 21.23; H160 8.04 -1.38 21.27; C161 10.06 -3.36 17.56; O162 9.69 -4.42 17.72; C163 10.40 -2.79 20.29; O164 10.53 -3.70 20.99; C165 11.38 -0.22 20.15; O166 12.11 0.42 20.76"}, "notes_on_the_results": {"doubts": ["Its saddle wasn't followed down to the reactants and the products."]}}], "rates": {"celsius": [150, 250, 350], "gas_pressure_Pa": 10, "log10_collisions_with_a_site_per_second": [4.2, 4.2, 4.1], "the_whole_molecule": {"vibrations": "estimated", "entropy_of_adsorption_J_per_mol_K_at_250_C_and_1_bar": -184, "desorption": {"log10_prefactor_per_second_at_250_C": 17.6, "arrhenius_activation_energy_eV_at_250_C": {"r²SCAN+rVV10": 0.71, "rev-vdW-DF2": 0.64, "optB88-vdW": 0.97, "HSE06-D3(BJ)": 0.76, "ωB97M-V": 0.78}, "log10_rate_constant_per_second": {"r²SCAN+rVV10": [9.1, 10.8, 11.8], "rev-vdW-DF2": [9.9, 11.3, 12.3], "optB88-vdW": [6.0, 8.2, 9.7], "HSE06-D3(BJ)": [8.5, 10.2, 11.4], "ωB97M-V": [8.3, 10.1, 11.2], "spread": [3.9, 3.1, 2.6]}}, "log10_share_of_sites_taken_if_it_did_not_react": {"r²SCAN+rVV10": [-4.9, -6.6, -7.7], "rev-vdW-DF2": [-5.6, -7.2, -8.2], "optB88-vdW": [-1.8, -4.1, -5.6], "HSE06-D3(BJ)": [-4.3, -6.1, -7.3], "ωB97M-V": [-4.0, -5.9, -7.1], "spread": [3.8, 3.1, 2.6]}}, "reactions": [{"equation": "O–H* + Ru(tmm)(CO)₃ → O–Ru(CO)₃(tmm·H)*"}, {"equation": "[C₇H₅O₂]* + Ru(tmm)(CO)₃ → [C₇H₅O₂]Ru(tmm)(CO)₂* + CO, where the inhibitor's group is in square brackets", "vibrations": "calculated and estimated", "over_its_transition_state_from_the_bound_molecule": {"log10_prefactor_per_second_at_250_C": 14.1, "arrhenius_activation_energy_eV_at_250_C": {"r²SCAN+rVV10": 1.79, "rev-vdW-DF2": 1.77, "optB88-vdW": 1.7, "HSE06-D3(BJ)": 1.83, "ωB97M-V": 1.7}, "log10_rate_constant_per_second": {"r²SCAN+rVV10": [-7.2, -3.1, -0.4], "rev-vdW-DF2": [-7.1, -3.0, -0.3], "optB88-vdW": [-6.1, -2.3, 0.4], "HSE06-D3(BJ)": [-7.7, -3.5, -0.7], "ωB97M-V": [-6.1, -2.3, 0.4], "spread": [1.6, 1.2, 1.1]}}, "log10_reverse_rate_constant_per_second": {"r²SCAN+rVV10": [7.9, 8.8, 9.5], "rev-vdW-DF2": [7.6, 8.6, 9.2], "optB88-vdW": [7.8, 8.8, 9.4], "HSE06-D3(BJ)": [6.9, 8.0, 8.8], "ωB97M-V": [6.9, 8.0, 8.8], "spread": [1.0, 0.8, 0.7]}, "desorption_of_its_by_product": "at once", "log10_chance_that_a_colliding_molecule_reacts_before_it_leaves": {"r²SCAN+rVV10": [-16.3, -13.9, -12.2], "rev-vdW-DF2": [-16.9, -14.4, -12.6], "optB88-vdW": [-12.2, -10.5, -9.4], "HSE06-D3(BJ)": [-16.2, -13.8, -12.1], "ωB97M-V": [-14.4, -12.3, -10.9], "spread": [4.7, 3.9, 3.2]}, "log10_rate_per_site_per_second_if_it_were_the_only_reaction": {"r²SCAN+rVV10": [-12.1, -9.7, -8.1], "rev-vdW-DF2": [-12.7, -10.2, -8.5], "optB88-vdW": [-7.9, -6.3, -5.2], "HSE06-D3(BJ)": [-12.0, -9.6, -8.0], "ωB97M-V": [-10.2, -8.1, -6.7], "spread": [4.8, 3.9, 3.3]}}]}}, "run_times": ["annealing of the layer with the learned potential PET-MAD and D3(BJ), 2 runs (149 to 161 atoms): 579 to 583 s each on 16 vCPUs (AMD EPYC).", "search for the precursor's poses on the layer with the learned potential PET-MAD and D3(BJ), 2 runs (166 to 178 atoms): 911 to 1,384 s each on 16 vCPUs (AMD EPYC).", "search for the precursor's reaction in the layer with the learned potential PET-MAD and D3(BJ), 6 runs (166 to 178 atoms): 3,025 to 4,649 s each on 16 vCPUs (AMD EPYC, Intel Xeon).", "r²SCAN+rVV10 relaxation of a molecule in the DFT code, with the learned potential PET-MAD choosing the steps, 2 runs (2 to 17 atoms): 14 to 42 s each on 8 vCPUs (AMD EPYC).", "r²SCAN+rVV10 single point of a molecule in the DFT code, with a search for lower electronic states, 2 runs (2 to 17 atoms): 18 to 45 s each on 8 vCPUs (AMD EPYC).", "r²SCAN+rVV10 relaxation, with the learned potential PET-MAD choosing the steps, 23 runs (149 to 178 atoms): 28 to 162 s each on 16 vCPUs (AMD EPYC, Intel Xeon).", "anneals by molecular dynamics, and relaxations with a learned potential, and not DFT, 8 runs (166 to 178 atoms): 40 to 204 s each on one shared H100.", "r²SCAN+rVV10 single point, with a search for lower electronic states, 20 runs (149 to 178 atoms): 127 to 515 s each on 16 vCPUs (AMD EPYC, Intel Xeon).", "r²SCAN+rVV10 held relaxation, with the learned potential PET-MAD choosing the steps, 3 runs (166 to 178 atoms): 143 to 445 s each on 16 vCPUs (Intel Xeon).", "r²SCAN+rVV10 search for a saddle in the DFT code, with the learned potential PET-MAD choosing the steps, 6 runs (166 to 178 atoms): 183 to 1,072 s each on 16 vCPUs (AMD EPYC, Intel Xeon).", "rev-vdW-DF2 single point, with a search for lower electronic states, 3 runs (149 to 161 atoms): 70 to 77 s each on 16 vCPUs (Intel Xeon).", "optB88-vdW single point, with a search for lower electronic states, 3 runs (149 to 161 atoms): 82 to 189 s each on 16 vCPUs (Intel Xeon).", "HSE06-D3(BJ) single point, with a search for lower electronic states, 3 runs (149 to 161 atoms): 238 to 471 s each on 16 vCPUs (AMD EPYC, Intel Xeon).", "ωB97M-V single point, with a search for lower electronic states, 3 runs (149 to 161 atoms): 818 to 4,145 s each on 16 vCPUs (AMD EPYC, Intel Xeon).", "rev-vdW-DF2 single point of a molecule in the DFT code, with a search for lower electronic states, 2 runs (2 to 17 atoms): 12 to 36 s each on 8 vCPUs (AMD EPYC).", "optB88-vdW single point of a molecule in the DFT code, with a search for lower electronic states, 2 runs (2 to 17 atoms): 10 to 38 s each on 8 vCPUs (AMD EPYC).", "HSE06-D3(BJ) single point of a molecule in the DFT code, with a search for lower electronic states (17 atoms): 16 s on one H200.", "ωB97M-V single point of a molecule in the DFT code, with a search for lower electronic states (17 atoms): 24 s on one H200.", "HSE06-D3(BJ) single point of a molecule in the DFT code, with a search for lower electronic states (2 atoms): 11 s on 8 vCPUs (AMD EPYC).", "ωB97M-V single point of a molecule in the DFT code, with a search for lower electronic states (2 atoms): 28 s on 8 vCPUs (AMD EPYC).", "rev-vdW-DF2 single points on 8 structures in the DFT code, with a search for lower electronic states (178 atoms): 471 s on 16 vCPUs (AMD EPYC).", "optB88-vdW single points on 8 structures in the DFT code, with a search for lower electronic states (178 atoms): 1,406 s on 16 vCPUs (Intel Xeon).", "HSE06-D3(BJ) single points on 8 structures in the DFT code, with a search for lower electronic states (178 atoms): 4,652 s on 16 vCPUs (Intel Xeon).", "ωB97M-V single points on 8 structures in the DFT code, with a search for lower electronic states (178 atoms): 22,331 s on 16 vCPUs (Intel Xeon).", "rev-vdW-DF2 single points on 9 structures in the DFT code, with a search for lower electronic states (166 atoms): 963 s on 16 vCPUs (Intel Xeon).", "optB88-vdW single points on 9 structures in the DFT code, with a search for lower electronic states (166 atoms): 501 s on 16 vCPUs (Intel Xeon).", "HSE06-D3(BJ) single points on 9 structures in the DFT code, with a search for lower electronic states (166 atoms): 2,119 s on 16 vCPUs (AMD EPYC).", "a run of the DFT code that needed more memory (166 atoms): 2,732 s on 16 vCPUs (AMD EPYC).", "ωB97M-V single points on 9 structures in the DFT code, with a search for lower electronic states (166 atoms): 4,183 s on 32 vCPUs (AMD EPYC).", "r²SCAN+rVV10 force constants by finite differences in the DFT code, 3 runs (149 to 166 atoms): 90 to 1,006 s each on 16 vCPUs (AMD EPYC, Intel Xeon).", "r²SCAN+rVV10 force constants by finite differences in the DFT code (17 atoms): 810 s on 8 vCPUs (AMD EPYC)."]}